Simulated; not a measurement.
{"reaction": "TaEtF4 → TaEtF3 + F", "what": "Loss of F from ethyltetrafluorotantalum as a radical, in the gas", "ligands": {"Et": "ethyl"}, "about": "Each species is calculated as one uncharged molecule in vacuum, in its lowest form found, whatever its form in a real solid, liquid or vapour. Molecules are chosen to fill series, and some have never been made.", "series": ["Loss of F from TaF4Z as a radical, in the gas"], "method": {"program": "The DFT code, in Gaussian basis sets, with all electrons and scalar relativity (X2C).", "structures": "Shapes, conformers and spins were searched with the learned potential OrbMol-v2. The lowest few of each spin were then relaxed in PBE0-D3(BJ), which also gave the harmonic vibrations. That used x2c-TZVPPall on C and H, and the energies' basis on other atoms.", "energies": "Single points on those structures, each with a search for lower electronic states, in x2c-TZVPPall (quadruple zeta from K on) with added diffuse functions, and with no counterpoise correction. Open shells are unrestricted, and so is a singlet where that lowers it. Each species has the spin that is lowest in ωB97M-V, which is the main method. ωB97M(2) is a double hybrid. Its second-order term can fail badly for a partly filled d shell, above all in the first row.", "CCSD(T)": "On restricted Hartree–Fock orbitals, in x2c-TZVPPall, plus MP2's change on going to x2c-QZVPPall with added diffuse functions. Hf to Hg instead have cc-pwCVTZ-PP and cc-pwCVQZ-PP, with core potentials. The valence is correlated, with any shells just under it, and the rest is frozen. It isn't extrapolated to a complete basis.", "thermal_terms": "An ideal gas at 1 bar, of rigid rotors with PBE0-D3(BJ)'s unscaled harmonic vibrations. The entropy of modes under about 100 cm⁻¹ is damped by Grimme's formula. Only one conformer counts, so entropies and free energies of floppy molecules are rough. All the methods share these terms, and the spin–orbit shift.", "charges_and_bond_orders": "Intrinsic charges and spin populations come from the DFT code's own form of intrinsic atomic orbitals, and bond orders are Wiberg–Mayer indices in similar orbitals.", "spin_orbit_coupling": "Its shift is that of self-consistent two-component PBE0, in a triple-zeta basis with spin–orbit core potentials on heavy atoms. A light degenerate radical has its first-order lowering instead, and a free F, Cl or Br atom has its hydride's shift plus that lowering (an atom's from the DFT code's built-in PBE atom)."}, "check_against_measurements": "On 30 measured transition metals' bond enthalpies (nearly all to F, Cl or methyl, and none of them to Zr or Hf), ωB97M-V is off by a mean of 18 kJ/mol (4.8%), and passes the marks that were set beforehand. Its changes between like molecules are 23% off, and 47 of the 49 clear ones have the right sign. The other methods' mean errors are PBE0-D3(BJ) 3.7%, r²SCAN-D4 6.2%, ωB97M(2) 5.3%, CCSD(T) 3.8% on 25. CCSD(T)'s leaves out 1 case with a free Cu atom or opposed spins, withheld by a rule made after this check showed that such values can be far off.", "check_of_the_search": "Of 139 random reactions that were searched again, with 2.5 times the effort and other random starts, 0 of 263 species and 2 of 32 saddles came out over 4 kJ/mol lower. The largest fall in a barrier was 41 kJ/mol (13%). The reaction enthalpies moved by a mean of 0.1 kJ/mol (0.04%). That leaves out 1 whose repeat hadn't ended.", "products_less_reactants": {"enthalpy_at_298_K_kJ_per_mol": {"ωB97M-V": 587.7, "PBE0-D3(BJ)": 578.0, "r²SCAN-D4": 597.9, "ωB97M(2)": 591.9, "CCSD(T)": 598.6}, "agreement": "The 5 values agree on its sign. They span 21 kJ/mol, or 4% of ωB97M-V's.", "its_parts_kJ_per_mol": {"ωB97M-V electronic energy": 595.0, "spin–orbit shift": -2.9, "PBE0-D3(BJ) zero-point energy": -8.7, "heating to 298 K": 4.2}, "PBE0-D3(BJ)_entropy_at_298_K_J_per_mol_K": 149, "ωB97M-V_Gibbs_energy_at_1_bar_kJ_per_mol": {"298 K": 543, "500 K": 513, "700 K": 484}, "D3(BJ)_dispersion's_part_of_PBE0's_value_kJ_per_mol": 2.5}, "the_broken_bond_in_PBE0-D3(BJ)": {"ligand": "F", "distances_Å": {"Ta–F": 1.878}, "bond_order": 0.8, "relaxed_force_constant_N_per_m": 436, "ligand's_intrinsic_charge_e": -0.48, "ligand's_Bader_charge_e": -0.68, "electronic_energy_to_part_the_unrelaxed_fragments_kJ_per_mol": 668, "their_relaxation_afterwards_kJ_per_mol": {"the rest": -83, "the ligand": 0}}, "ceilings_on_the_rate": {"method": "A rough ceiling, as no path was searched: the equilibrium constant, times the rate at which the two products would rejoin if every collision of hard spheres 5 Å across did so, and at most kT/h. A barrier to rejoining, a change of spin or the need to line up makes the real rate lower, perhaps by powers of ten. It's the forward rate alone, in the high-pressure limit, so a small molecule at a reactor's pressure can be far slower, and a surface far faster. The rates aren't checked against measurements, and an error of 10 kJ/mol changes one 8-fold at 300 °C. The methods share their entropies, whose error can be tenfold too, and isn't in the spread.", "200 °C": {"log10_of_the_rate_per_s": {"ωB97M-V": -47.2, "PBE0-D3(BJ)": -46.1, "r²SCAN-D4": -48.3, "ωB97M(2)": -47.6, "CCSD(T)": -48.4}, "spread_across_methods_in_powers_of_ten": 2.3, "in_ωB97M-V": {"set_by": "the products' parting", "ΔH_kJ_per_mol": 588, "log10_of_the_prefactor_of_exp(−ΔH/RT)_per_s": 17.8}}, "300 °C": {"log10_of_the_rate_per_s": {"ωB97M-V": -35.9, "PBE0-D3(BJ)": -35.0, "r²SCAN-D4": -36.8, "ωB97M(2)": -36.3, "CCSD(T)": -36.9}, "spread_across_methods_in_powers_of_ten": 1.9, "in_ωB97M-V": {"set_by": "the products' parting", "ΔH_kJ_per_mol": 588, "log10_of_the_prefactor_of_exp(−ΔH/RT)_per_s": 17.7}}, "400 °C": {"log10_of_the_rate_per_s": {"ωB97M-V": -28.0, "PBE0-D3(BJ)": -27.2, "r²SCAN-D4": -28.7, "ωB97M(2)": -28.3, "CCSD(T)": -28.8}, "spread_across_methods_in_powers_of_ten": 1.6, "in_ωB97M-V": {"set_by": "the products' parting", "ΔH_kJ_per_mol": 588, "log10_of_the_prefactor_of_exp(−ΔH/RT)_per_s": 17.7}}}, "species": [{"species": "TaEtF4", "name": "ethyltetrafluorotantalum", "formula": "C2H5F4Ta", "spin": "singlet", "starts_relaxed": {"by the learned potential": 24, "by DFT, until clearly higher": 3}, "in_PBE0-D3(BJ)": {"bonds_to_the_centre": [{"ligand": "Et", "count": 1, "distances_Å": {"Ta–C": 2.123}, "bond_order": 0.94, "relaxed_force_constant_N_per_m": 228, "ligand's_intrinsic_charge_e": -0.22}, {"ligand": "F", "count": 2, "distances_Å": {"Ta–F": 1.878}, "bond_order": 0.8, "relaxed_force_constant_N_per_m": 436, "ligand's_intrinsic_charge_e": -0.48}, {"ligand": "F", "count": 2, "distances_Å": {"Ta–F": 1.852}, "bond_order": 0.85, "relaxed_force_constant_N_per_m": 467, "ligand's_intrinsic_charge_e": -0.45}], "angles_degrees": {"C–Ta–F": [88, 91, 114], "F–Ta–F": [90, 91, 132, 178]}, "centre's_charge_e": {"intrinsic": 2.08, "Bader": 3.01}, "dipole_moment_D": 1.98, "highest_filled_level_eV": -8.85, "orbital_gap_eV": 6.67, "zero_point_energy_kJ_per_mol": 192.2, "entropy_at_298_K_J_per_mol_K": 413, "strongest_harmonic_infrared_bands_[cm⁻¹,km/mol]": [[509, 32], [650, 269], [700, 186], [718, 49], [3052, 25]], "atoms_Å": "Ta 0.000 0.000 0.000; C -1.078 -1.333 -2.658; C -1.361 -0.271 -1.608; H -0.132 -1.151 -3.167; H -1.021 -2.328 -2.215; H -1.867 -1.348 -3.414; H -2.324 -0.439 -1.106; H -1.444 0.730 -2.053; F -1.117 1.380 0.611; F -0.397 -1.005 1.504; F 1.079 -1.391 -0.650; F 1.348 1.221 -0.349"}}, {"species": "TaEtF3", "name": "ethyltrifluorotantalum", "formula": "C2H5F3Ta", "spin": "doublet", "⟨S²⟩_in_ωB97M-V": 0.752, "starts_relaxed": {"by the learned potential": 16, "by DFT, until clearly higher": 2}, "in_PBE0-D3(BJ)": {"bonds_to_the_centre": [{"ligand": "Et", "count": 1, "distances_Å": {"Ta–C": 2.127}, "bond_order": 0.92, "relaxed_force_constant_N_per_m": 230, "ligand's_intrinsic_charge_e": -0.27}, {"ligand": "F", "count": 3, "distances_Å": {"Ta–F": 1.865}, "bond_order": 0.84, "relaxed_force_constant_N_per_m": 444, "ligand's_intrinsic_charge_e": -0.48}], "angles_degrees": {"C–Ta–F": [94, 127], "F–Ta–F": [102, 143]}, "centre's_charge_e": {"intrinsic": 1.7, "Bader": 2.46}, "centre's_intrinsic_spin_population": 0.97, "dipole_moment_D": 1.84, "highest_filled_level_eV": -5.64, "orbital_gap_eV": 3.87, "zero_point_energy_kJ_per_mol": 183.6, "entropy_at_298_K_J_per_mol_K": 403, "strongest_harmonic_infrared_bands_[cm⁻¹,km/mol]": [[146, 18], [538, 33], [664, 325], [685, 31], [3112, 18]], "atoms_Å": "Ta 0.000 0.000 0.000; C -2.659 0.563 -1.150; C -2.117 -0.195 0.067; H -2.418 1.628 -1.107; H -3.748 0.487 -1.212; H -2.265 0.166 -2.090; H -2.398 -1.252 0.036; H -2.511 0.216 1.001; F -0.030 1.810 0.449; F 0.183 -1.166 -1.445; F 1.239 -0.686 1.220"}}, {"species": "F", "name": "fluorine atom", "formula": "F", "smiles": "[F]", "spin": "doublet", "⟨S²⟩_in_ωB97M-V": 0.752}], "run_times": ["search over shapes, conformers and spins, with the learned potential OrbMol-v2, 2 runs (11 to 12 atoms): 41 to 59 s each on 4 vCPUs (AMD EPYC).", "PBE0-D3(BJ) relaxations and vibrations, in the DFT code, 2 runs (11 to 12 atoms): 363 to 383 s each on 8 vCPUs (AMD EPYC).", "single points in four functionals, with PBE0's charges and bond orders, in the DFT code, 2 runs (11 to 12 atoms): 115 to 128 s each on 8 vCPUs (AMD EPYC).", "PBE0-D3(BJ) relaxations and vibrations, in the DFT code (1 atoms): 4 s on 4 vCPUs (AMD EPYC).", "single points in four functionals, with PBE0's charges and bond orders, in the DFT code (1 atoms): 3 s on 4 vCPUs (AMD EPYC).", "PBE0 single points without and with spin–orbit coupling, in the DFT code, 3 runs (2 to 12 atoms): 3 to 68 s each on 4 vCPUs (AMD EPYC).", "CCSD(T) in a triple-zeta basis, and MP2 in a quadruple-zeta one, in the DFT code, 2 runs (11 to 12 atoms): 238 to 716 s each on 16 vCPUs (AMD EPYC).", "CCSD(T) in a triple-zeta basis, and MP2 in a quadruple-zeta one, in the DFT code (1 atoms): 4 s on 4 vCPUs (AMD EPYC).", "PBE0-D3(BJ) single points of the two unrelaxed fragments, in the DFT code (11 atoms): 21 s on 4 vCPUs (AMD EPYC)."]}